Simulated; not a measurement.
{"formula": "BaGeSb", "space_group": "P-6m2", "property": "optical response and colour of a metal", "method": {"name": "r²SCAN+rVV10", "program": "dft", "known_error": "In our tests on 21 metals, its reflectance near 633 nm missed the measured one by 4 percentage points in the median, but by 19 to 28 in copper, TiN and AuAl₂, and in an earlier test by 38 in VN."}, "notes": ["The spectrum is that of independent particles, without local fields or spin–orbit coupling. The free electrons' damping isn't calculated, but taken as 0.1 eV. The transitions between bands are smeared by 0.1 eV, and their lifetimes, which would smooth peaks and dips, are left out.", "A reflectance is a flat surface's at normal incidence, and the colour is that of its mirror reflection in daylight. They and ε are means over polarisations. The film is free-standing and has that mean ε, and the sunlight is AM1.5G. The sphere is far smaller than the wavelength, and a value for a range is a mean over photon energy. The dip is the lowest clear local minimum from 390 to 750 nm, and its place is only rough.", "The lowest plasmon is taken as the first energy at which ε₁ rises through zero with an ε₂ under 2, or under 5 if that zero is sharp. The strongest peak of energy loss can lie far higher. Over 8 eV ε₁ often grazes zero, so the plasmon can be many eV wide, and another zero could have counted. Its energy hasn't been tested against measurement."], "values": {"unscreened_plasma_energy_of_free_electrons_eV": 4.45, "least_unscreened_plasma_energy_over_polarisations_eV": 3.6, "polarisation_of_plasmon_and_onset": "across c", "lowest_plasmon_eV": 10.94, "interband_onset_eV": null, "reflectance_percent": {"450 nm": 49, "550 nm": 39, "633 nm": 35, "650 nm": 34}, "permittivity_at_633_nm": {"ε1": 7.0, "ε2": 12}, "dip_in_reflectance": {"wavelength_nm": 710, "reflectance_percent": 32}, "interband_ε2": {"0.5 eV": 11, "0.75 eV": 17, "1 eV": 13, "1.25 eV": 11, "1.5 eV": 9.8, "2 eV": 13, "3 eV": 12, "5 eV": 5.6}, "colour_CIELAB": {"L*": 69, "a*": 0, "b*": -9, "C*": 9}, "sunlight_absorbed_by_an_opaque_piece_percent": 53, "daylight_through_a_10_nm_film_percent": 31, "width_of_hyperbolic_range_eV": 0.0, "absorption_of_a_small_sphere_in_water_um2_per_um3": {"400 to 700 nm": 11, "700 to 1350 nm": 12}, "mean_interband_ε2_from_800_to_2500_nm": 12}, "structure": {"cell": {"a": 4.859, "c": 4.785}, "sites": [["Ba", "1a", 0, 0, 0], ["Ge", "1d", "1/3", "2/3", 0.5], ["Sb", "1f", "2/3", "1/3", 0.5]], "relaxed_in": "r²SCAN+rVV10", "starting_structure": "a calculated one from the Alexandria database"}, "ground_state": {"method": "r²SCAN+rVV10", "program": "dft", "energy_above_hull_meV_per_atom": 137, "magnetic_order": "none"}, "notes_on_the_results": {"notes": ["The free electrons' plasma energy is 4.45 eV (4.8 across c and 3.6 along c). The plasmon is given for light polarised across c, where the crystal conducts best. That polarisation's ε₁ first rises through zero at 1.33 eV, but with an ε₂ of 15 that is too damped to count as a plasmon. The lowest zero that is sharp, or has little loss, is the plasmon at 10.94 eV.", "Up to 8 eV, the mean ε₂ of the transitions between bands has local peaks of 17 at 0.8 eV and 19 at 2.6 eV. For light polarised across c, the ε₂ of the transitions between bands is already over 1 at 0.3 eV, the lowest energy that is looked at, so no onset is given. A clear window, in which it stays under 1 just above the plasmon, is looked for only where the plasmon lies under 5 eV.", "At 633 nm, by axis, ε is 8.6 + 17i across c and 3.9 + 1.7i along c. Depending on the polarisation, it reflects 46% across c and 13% along c, a contrast of 33 points.", "Between 0.5 and 5 eV, a small sphere of it in water absorbs with its most prominent peak at 1.23 eV, where its cross-section for each volume is 16 μm² per μm³ and ε is −2.4 + 3.7i for the polarisation that absorbs most. By 5 eV that cross-section has risen further, to 76. The sphere's plasmon needs ε₁ near −3.5 and a small ε₂.", "From 2.59 eV to 6.00 eV, ε₁ is negative for one polarisation and positive for another, and that is the widest of several such stretches. But to count as hyperbolic it has to be larger in size than ε₂ in both, and no such range is 0.05 eV wide. Within that stretch it comes nearest at 5.12 eV, where ε is −3.9 + 5.0i across c and 4.5 + 6.4i along c."]}, "run_times": {"this_property": ["r²SCAN+rVV10 single point with independent-particle optics (3 atoms, 9×9×9 k-mesh, 53 bands, k·p interpolation between the k-points): 33 s on 4 vCPUs (AMD EPYC)."]}}